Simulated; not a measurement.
{"formula": "Ca13Rh2", "space_group": "P-1", "property": "Bader charges", "method": {"name": "r²SCAN, with Bader's analysis of an all-electron density by linearised augmented plane waves (LAPW), on the structure that was relaxed by PAW", "program": "The DFT code, after a first analysis in the DFT code", "known_error": "LAPW is used since a first analysis by PAW showed a very flat density between the atoms. There a small change of the density can create, remove or multiply the electrons outside the atoms, and the DFT code warns that even a small error or strain can change an atom's charge by over 1 e. We give no figure for LAPW's own error, and these values are for one functional, one volume and one k-mesh, and for its default basis. A larger basis can still change or remove a faint maximum."}, "notes": ["Sites are numbered by element in the order of the structure's list, and are given only where an element's atoms differ by 0.05 e or more.", "A Bader charge is not an oxidation state: in a salt it's usually smaller, and in an alloy it also counts how the atoms share the space.", "Our own script averages the atoms' charges, and gives any maximum of the density on a bond between two like atoms of a non-metal or metalloid to those atoms.", "Electrons between the atoms, as in an electride, count as an atom's unless the density has a maximum there."], "values": {"mean_charges_e": {"Ca": 0.63, "Rh": -3.82}, "charges_of_unlike_sites_e": {"Ca1": 1.16, "Ca2": 0.87, "Ca3": 0.87, "Ca4": -0.88, "Ca5": 0.86, "Ca6": 0.86, "Ca7": 0.91}, "mean_basin_volumes_Å3": {"Ca": 32.0, "Rh": 72.4}, "electrons_outside_the_atoms_per_formula_unit": 0.5}, "structure": {"cell": {"a": 6.852, "b": 8.876, "c": 10.484, "alpha": 65.03, "beta": 83.72, "gamma": 82.32}, "sites": [["Ca", "1a", 0, 0, 0], ["Ca", "2i", 0.0814, 0.8505, 0.6933], ["Ca", "2i", 0.147, 0.6958, 0.3833], ["Ca", "2i", 0.2305, 0.5403, 0.0763], ["Ca", "2i", 0.3052, 0.3799, 0.7685], ["Ca", "2i", 0.38, 0.2285, 0.4659], ["Ca", "2i", 0.4645, 0.0734, 0.1559], ["Rh", "2i", 0.1935, 0.1147, 0.7309]], "relaxed_in": "r²SCAN", "starting_structure": "a calculated one from the Alexandria database"}, "ground_state": {"method": "r²SCAN", "program": "dft", "energy_above_hull_meV_per_atom": 6, "magnetic_order": null}, "notes_on_the_results": {"notes": ["The density has maxima away from the nuclei, whose 0.50 electrons per formula unit belong to no atom.", "Those maxima are faint: on the way to a nearby nucleus the density falls by at most 0.43%. The charges of a formula unit's atoms add up to the electrons outside the atoms, and so depend on them too.", "No other run in this record confirms LAPW's figures."]}, "run_times": {"this_property": ["r²SCAN single point with Bader charges (15 atoms, 180 k-points): 46 s on 16 vCPUs (AMD EPYC).", "r²SCAN all-electron LAPW single point with Bader charges (15 atoms, 180 k-points): 9.1 min on 4 vCPUs (Intel Xeon).", "Together these used 49 vCPU-minutes."]}}